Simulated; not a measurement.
{"fragment": "N2", "formula": "N2", "covered_by": "N*, 12 in the cell, or 9.7 a nm²", "face": "tetragonal MoSi₂(112)", "about": "Part of a network of reactions for the thermal atomic layer deposition of MoSi2 on itself. The slab was cut from the crystal at rev-vdW-DF2's lattice (a = 3.215, c = 7.867 Å), and is 8.3 Å thick, with its lowest 57% of atoms held and Si outermost. In rev-vdW-DF2 it had the lowest surface energy of 19 endings of 9 low-index faces that aren't polar, each in its smallest cell, at chemical potentials midway between those of the film's equilibria with its two neighbouring solids. In rev-vdW-DF2's tests of this slab with Cl, CO and an adatom, a finer k-mesh than the energies' moved an energy of adsorption by up to 0.02 eV (1.8%), a wider cell (where the site was the same) by 0.03 eV (2.3%), and more held layers by 0.09 eV (7.4%), where the percentages are of those energies' mean size. Its outer atoms shift off their symmetric places, in patterns that lie within 0.02 eV a cell of one another. The film is taken to be this form of the crystal, though it may grow in another, or be amorphous.", "method": "Plane-wave PAW DFT in our DFT code. rev-vdW-DF2 made the structures and vibrations, from starts that learned potentials proposed, and r²SCAN+rVV10, optB88-vdW and RPBE are single points on those structures. optB88-vdW is close kin to rev-vdW-DF2, so their agreement shows little. RPBE has no dispersion, so it binds large fragments too weakly, to the slab and to each other. A star marks what is adsorbed. Energies are electronic, with no zero-point energy unless they say so. PET-MAD ran with D3 dispersion. The slab is Mo24Si60, with its lowest 48 atoms held, in a cell of 1.24 nm² by 25 Å, with a dipole correction. Its k-mesh is 2×2 shifted for structures and 3×3 for energies, which are extrapolated from a Gaussian smearing of 0.2 eV. Each energy had a search for lower electronic states. rev-vdW-DF2's also tested for a magnet, and the other methods have spin only where it found one. In a bond or a structure the slab's atoms are marked (s) and the layer's (l), and z is from the slab's highest atom under the layer alone. Atoms count as bonded within 1.22 times the sum of their covalent radii plus 0.1 Å, and hollows of different stacking aren't told apart. Wavenumbers are with the slab held still, so by the reduced mass the stretch of a bond to one of its atoms is too low, by up to about half where that atom is much the lighter. The layer is held still too, so the stretch of a heavy atom's bond to one of its light atoms can be several times too low. The layer's copies are spectators, and whatever the equation names is added to them. Every structure has that same count, which stay whole on the slab but are arranged anew, and its energy is taken against the layer alone, as its own search arranged it, which needn't be the lowest way. What is added can squeeze the spectators into the rest of a small cell, which can cost more than on a wide face at this coverage. Only a metal atom that is added, bare or in a complex, may bond to spectators, and not if one of its ligands is their like. Any other bond to one counts as another species, and so as another step. Whether such a layer would form, or last at a process's temperature, isn't tested here.", "the_layer_alone_in_rev-vdW-DF2": {"copies_by_their_bonds": {"N to 1 Mo and 2 Si": 8, "N to 3 Si": 2, "N to 1 Mo and 3 Si": 1, "N to 2 Mo and 2 Si": 1}, "it_rebuilds_the_face": "It moves atoms of the slab by up to about 1.6 Å."}, "known_errors": ["Against 9 binding energies of H, O and small molecules on Ru, Rh and Ir, derived from measurements, the mean absolute error was 0.33 eV (29% of the mean size) in rev-vdW-DF2, 0.49 (43%) in r²SCAN+rVV10, 0.33 (29%) in optB88-vdW and 0.29 (25%) in RPBE. In rev-vdW-DF2, all of them were too strong. RPBE's error is mostly that of NH₃ and two alkanes, which it binds too weakly or not at all. In rev-vdW-DF2, 7 differences between them of over 0.2 eV (0.61 on average) were 25% off, and 100% had the right sign. So rev-vdW-DF2 missed our pass mark (0.2 eV and 25%, with differences under 50% off and 85% right in sign). Trends between faces are barely tested. No measured case had a halogen, a precursor or a large ligand, or was on Mo or a compound.", "That check is of clean faces. Among spectators only two values were checked, water's binding among O on Ru and CO's barrier to burning among O on Rh (with 0.44 of a layer, against the measured 0.5), and the mean absolute error was 0.18 eV (20% of the mean size) in rev-vdW-DF2, 0.33 (37%) in r²SCAN+rVV10, 0.18 (21%) in optB88-vdW and 0.27 (30%) in RPBE. These are too few for a pass.", "A lower arrangement may exist. A fragment that is no step's reactant has seldom had such a start.", "Of 161 random states and tops on covered faces, a search twice as long from another seed found one lower by over 0.1 eV for 29 (18%), by 1.12 eV at most, and only a higher one for 25. It found one for 1 of the 2 that had none.", "In 14 random cases with no spin in the narrower cells, VASP's r²SCAN+rVV10 gave the saddles' heights over their two ends within 0.008 eV of this program's on average (1.0% of their mean size), and 0.04 eV at worst."], "search": "The learned potential PET-MAD relaxed 68 starts, and then 48 changes to the lowest. Some were set aside, as one of the slab's atoms left its site (1 start). Another learned potential relaxed the lowest again. DFT relaxed 3 of the proposed structures.", "reaction": "N2(g) → N2*", "its_energy_eV": {"covered": {"rev-vdW-DF2": -0.14, "r²SCAN+rVV10": -0.22, "optB88-vdW": -0.25, "RPBE": 0.21, "range": "0.46 eV, 224% of their mean size (0.11 eV without RPBE)", "signs": "differ, but only by RPBE's"}, "clean": {"rev-vdW-DF2": -0.12, "r²SCAN+rVV10": -0.12, "optB88-vdW": -0.16, "RPBE": 0.06}}, "rise_from_the_clean_face_eV": {"rev-vdW-DF2": -0.02, "r²SCAN+rVV10": -0.1, "optB88-vdW": -0.09, "RPBE": 0.15, "range": "0.25 eV, of values near zero (0.08 eV without RPBE)", "signs": "differ, but only by RPBE's"}, "in_rev-vdW-DF2": {"bonded": "it lies clear of the slab", "bonded_on_the_clean_face": "no bond to the slab", "bonds_to_the_slab_Å": "none, and the nearest contact is 3.52 Å", "own_bonds_Å": {"N1–N2": 1.1}, "bader_charge_e": -0.01, "bader_charges_e": {"N1": 0.02, "N2": -0.04}, "work_function_eV": {"the_layer_alone": 5.07, "with_it": 5.08}, "wavenumbers_cm-1": "18 31 45 49 72 2350", "to_the_nearest_spectators_Å": ["N2–N(l) 3.45", "N1–N(l) 3.45", "N1–N(l) 3.48"], "structure_Å": "N1 0.00 0.00 2.67; N2 -0.63 -0.75 2.17; N(l) -0.20 -2.94 -0.46; N(l) -0.23 1.90 -0.20; N(l) 1.78 -0.11 -0.31"}, "doubts": ["Some of these results are doubtful; see the notes after them."], "notes_on_the_results": {"doubts": ["N2*, with the layer, moves an atom of the slab by about 1.35 Å, so it doesn't simply lie on the face as that was cut."]}, "run_times": ["a search for a fragment's layers with the learned potential PET-MAD (102 atoms): 1,936 s on 16 vCPUs (AMD EPYC).", "anneals by molecular dynamics, and relaxations with a learned potential, and not DFT (96 atoms): 38 s on one shared H100.", "relaxations with a learned potential, and not DFT, 2 runs (96 to 98 atoms): 2 to 3 s each on one shared H100.", "rev-vdW-DF2 relaxation of a slab in our DFT code, 8 runs (96 to 98 atoms): 94 to 195 s each on 16 vCPUs (AMD EPYC, Intel Xeon).", "rev-vdW-DF2 single point on a slab in our DFT code, with a search for lower electronic states, 4 runs (96 to 98 atoms): 29 to 482 s each on 16 vCPUs (AMD EPYC, Intel Xeon).", "a search for a fragment's poses with the learned potential PET-MAD (86 atoms): 228 s on 16 vCPUs (AMD EPYC).", "a search for a fragment's poses among spectators with the learned potential PET-MAD (98 atoms): 595 s on 16 vCPUs (AMD EPYC).", "r²SCAN+rVV10 single point on a slab in our DFT code, with a search for lower electronic states, 2 runs (96 to 98 atoms): 251 to 255 s each on 16 vCPUs (Intel Xeon).", "optB88-vdW single point on a slab in our DFT code, with a search for lower electronic states, 2 runs (96 to 98 atoms): 74 to 136 s each on 16 vCPUs (Intel Xeon).", "RPBE single point on a slab in our DFT code, with a search for lower electronic states, 2 runs (96 to 98 atoms): 42 to 49 s each on 16 vCPUs (AMD EPYC).", "rev-vdW-DF2 force constants of an adsorbate by finite differences in our DFT code (98 atoms): 374 s on 16 vCPUs (Intel Xeon)."]}